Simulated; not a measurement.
{"subject": "Diffusion of one Zr adatom on Rh(100)", "series": ["Adatoms on Rh(100), in which the adatom changes", "Zr adatoms on metals' fcc (100) faces, in which the substrate's metal changes"], "substrate": "The cell has Rh₈₀ and one adatom, in 10.71 × 10.71 Å at 90°, and is 23.1 Å high. It was cut from the fcc crystal (a = 3.788 Å in r²SCAN+rVV10), with close-packed rows along x, and its lowest 32 atoms are held. The clean slab was relaxed in each semilocal method, also from one random shake, which found nothing lower by over 0.02 eV. No other reconstruction was tried, whatever the real face does.", "method": {"r²SCAN+rVV10": "Plane-wave PAW in the DFT code, with a cutoff of 450 eV (the middle of a smooth one), 3 × 3 k-points centred on Γ, Gaussian smearing of 0.15 eV extrapolated to zero, and a dipole correction. Sites and saddles were run without spin, unless a test of each found a lower magnetic state. Each site and saddle is converged to 0.03 eV/Å on DFT's own forces, and each saddle's DFT curvature along its path is negative or nearly zero, unless a doubt says otherwise. Forces had an SCF tolerance of 1e-6 eV an atom, which is looser than the default. Each energy had the default, and the program's search for lower electronic states.", "PBEsol": "Converged in the same way at its own lattice constant (-0.2%), with a cutoff of 420 eV. Its points began at r²SCAN+rVV10's, and it had no search of its own for other sites or paths.", "RPBE": "Converged in the same way at its own lattice constant (+1.7%), with a cutoff of 420 eV. Its points began at r²SCAN+rVV10's, and it had no search of its own for other sites or paths.", "search": "The learned potential PET-MAD-S v1.6.0 and then PET-OMAD-S v1.0.0, corrected to this case's 11 r²SCAN+rVV10 points, proposed the structures. From 5 unlike places it found 1 site and traced 1 path between sites, and 2 exchanges with one surface atom, of which DFT followed the lowest if it came within about 0.6 eV of the hops. Every energy here is DFT's, but which sites a saddle joins, and the stability of each point in other directions, rest on that corrected potential. An exchange that DFT didn't follow can still end far below the adatom's lowest site.", "left_out": "The energies have no zero-point or thermal part, and no spin–orbit coupling. The cell is neutral, and the surface has no defects but those named."}, "known_errors": ["Against 87 measured barriers on flat faces, mostly of metals, r²SCAN+rVV10's median error is 26% (0.08 eV), more often too high than too low, which misses our mark of 20%. Between cases that share an adatom or a substrate and differ by over 0.1 eV, it has the right order in 169 of 186 pairs, with a mean error of 47% of the mean difference. The measurements have errors too, and those of different laboratories sometimes differ severalfold. On the 67 that all three have, the median errors are 25% in r²SCAN+rVV10, 26% in PBEsol and 19% in RPBE.", "Against 26 measured adsorption energies of metal atoms, nearly all on metals, r²SCAN+rVV10's median error is 26% (0.53 eV; always guessing the measured median gives 15%), and it binds too strongly in 21. That misses our mark of 10%.", "A harder search from other starts, begun on another potential, was made for 24 random cases of this sort. It changed none of 31 barriers by over 0.03 eV, and 2 more had a value in only one of the searches. Rearranged structures are only met by chance, and it met one over 0.1 eV below the usual search's lowest in 1 of those cases. In one its lowest site was 1.6 eV (20%) higher.", "In 15 random cases on flat metals, two more layers with a finer k-mesh and more vacuum changed barriers by a mean of 0.01 eV (2% of their mean size) and at most 0.03 eV, and adsorption energies by a mean of 0.04 eV (1% or less of their mean size) and at most 0.14 eV. In 1 case the larger cell gave no barrier. In one more the two cells' lowest sites were unlike structures, 2.8 eV apart.", "In 11 random cases on flat metals, a wider cell changed barriers by a mean of 0.01 eV (3% of their mean size) and at most 0.07 eV, and adsorption energies by a mean of 0.04 eV (1% of their mean size) and at most 0.11 eV. In one more the two cells' lowest sites were unlike structures, 1.1 eV apart."], "meanings": "An adsorption energy is from the clean slab and the free atom, and is negative where the atom binds. A barrier for hopping is the highest saddle on the lowest route that was found from the adatom's lowest site to a copy of it, less that site's energy. A structure counts as rearranged, and not as a site, if an atom of the slab has left its place, or if the adatom lies over 2 Å below where it would touch the slab from above (by covalent radii).", "doubts": ["Some of these results are doubtful; see the notes after them."], "energies_eV": {"barrier for hopping, in the easiest direction": {"r²SCAN+rVV10": 0.774, "PBEsol": 0.809, "RPBE": 0.738}, "adsorption energy": {"r²SCAN+rVV10": -8.022, "PBEsol": -8.686, "RPBE": -7.357}}, "agreement_between_methods": ["The barrier for hopping spans 0.071 eV among these 3 methods, or 9% of their mean size.", "The adsorption energy spans 1.329 eV among these 3 methods, or 17% of their mean size.", "They agree on the sign of each energy that more than one of them gives."], "rates_per_second": {"about": "At 25, 100, 250 and 400 °C, for crossing one copy of that saddle from the site that its barrier counts from, by transition-state theory with no tunnelling or recrossing. Every method takes r²SCAN+rVV10's prefactors, which treat the adatom alone, on a held slab, as a quantum harmonic oscillator. The prefactors haven't been checked against measurements, and an error of 0.1 eV in a barrier changes a rate 49-fold at 25 °C and 5.6-fold at 400 °C.", "hopping, in the easiest direction": {"prefactor": "1.9e12, 1.9e12, 1.9e12, 1.9e12 (from vibrations of 3.0, 3.0 and 6.3 THz at the site, and 4.1 and 7.0 THz across the saddle)", "r²SCAN+rVV10": "1.6e-1, 6.8e1, 6.8e4, 3.1e6", "PBEsol": "4.1e-2, 2.3e1, 3.1e4, 1.7e6", "RPBE": "6.5e-1, 2.1e2, 1.5e5, 5.8e6", "fastest_over_slowest": "16, 9.1, 4.8, 3.4"}}, "routes_in_r²SCAN+rVV10": {"barrier for hopping, in the easiest direction": "Routes of this height span the whole plane. On the corrected potential one of them has 1 move, of 2.7 Å, and advances by (0.0, -2.7) Å."}, "sites_and_saddles_in_r²SCAN+rVV10": {"lowest site": {"place": "a fourfold hollow", "nearest_neighbours_A": "1 Rh at 2.51, 3 Rh at 2.52", "height_over_the_clean_slab's_outermost_atom_A": 1.7, "most_displaced_atom_of_the_slab": "Rh, by 0.08 Å", "adatom's_Bader_charge_e": 1.41, "adatom's_Hirshfeld_moment_muB": 0.0, "change_in_the_work_function_eV": -0.97, "atoms_around_the_adatom_A": "Zr 0.00 0.00 0.00; Rh 1.36 -1.35 -1.63; Rh -1.36 -1.35 -1.63; Rh 1.35 1.36 -1.63; Rh -1.36 1.36 -1.63; Rh 0.00 0.00 -3.47"}, "saddle of the hop": {"energy_over_the_lowest_site_eV": 0.774, "place": "a bridge", "nearest_neighbours_A": "2 Rh at 2.29", "height_over_the_clean_slab's_outermost_atom_A": 1.81, "most_displaced_atom_of_the_slab": "Rh, by 0.12 Å", "adatom's_Bader_charge_e": 1.33, "adatom's_Hirshfeld_moment_muB": 0.0, "change_in_the_work_function_eV": -0.99, "adatom's_rough_share_of_the_motion_along_the_path": 0.96, "atoms_around_the_adatom_A": "Zr 0.00 0.00 0.00; Rh 1.45 0.00 -1.77; Rh -1.45 0.00 -1.77; Rh 1.33 2.67 -1.78; Rh -1.33 2.67 -1.78; Rh 1.33 -2.67 -1.78; Rh -1.33 -2.67 -1.78; Rh 0.00 1.35 -3.61; Rh 0.00 -1.35 -3.61"}}, "clean_surface": {"work_function_eV": {"r²SCAN+rVV10": 5.21, "PBEsol": 5.24, "RPBE": 4.9}, "top_layer's_d_band_centre_from_the_Fermi_level_eV": {"r²SCAN+rVV10": {"Rh": -1.83}}}, "free_atom": {"moment_muB": {"r²SCAN+rVV10": 4.0, "PBEsol": 4.0, "RPBE": 2.0}, "note": "Each is that method's lowest state, while the real atom has 2 unpaired electrons (by ASE's table)."}, "notes_on_the_results": {"doubts": ["For the lowest site, saddle of the hop and clean slab, the program warned in r²SCAN+rVV10 that it couldn't rule out a lower magnetic state."]}, "run_times": ["r²SCAN+rVV10 relaxation of a bulk metal in the DFT code (1 atoms): 9 s on 8 vCPUs (AMD EPYC).", "r²SCAN+rVV10 relaxation of a clean slab (80 atoms): 1,579 s on 16 vCPUs (AMD EPYC).", "search for sites and paths on the learned potential PET-MAD-S v1.6.0 (81 atoms): 177 s on 8 vCPUs (AMD EPYC).", "r²SCAN+rVV10 single points that steer the search in the DFT code, 3 runs (81 atoms): 13 to 20 s each on one H100.", "search for sites and paths on the learned potential PET-OMAD-S v1.0.0, corrected to the DFT points so far, 2 runs (81 atoms): 91 to 166 s each on 8 vCPUs (AMD EPYC, Intel Xeon).", "r²SCAN+rVV10 points that settle a minimum, and its search for lower states, in the DFT code (81 atoms): 150 s on one H100.", "r²SCAN+rVV10 points that settle a saddle, and its search for lower states, in the DFT code (81 atoms): 157 s on one H100.", "r²SCAN+rVV10 single point of a clean slab, with the search for lower states, in the DFT code (80 atoms): 1,683 s on 16 vCPUs (AMD EPYC).", "r²SCAN+rVV10 states of a free atom in the DFT code (1 atoms): 291 s on 8 vCPUs (AMD EPYC).", "r²SCAN+rVV10 single points for the adatom's vibrations in the DFT code, 2 runs (81 atoms): 26 to 30 s each on one H100.", "PBEsol relaxation of a bulk metal in the DFT code (1 atoms): 8 s on 8 vCPUs (AMD EPYC).", "PBEsol relaxation of a clean slab, 2 runs (80 atoms): 23 to 301 s each on 16 vCPUs (AMD EPYC).", "PBEsol single point of a clean slab, with the search for lower states, in the DFT code (80 atoms): 259 s on 16 vCPUs (AMD EPYC).", "PBEsol states of a free atom in the DFT code (1 atoms): 100 s on 8 vCPUs (AMD EPYC).", "PBEsol points that settle a minimum, and its search for lower states, in the DFT code (81 atoms): 43 s on one H100.", "PBEsol points that settle a saddle, and its search for lower states, in the DFT code (81 atoms): 33 s on one H100.", "RPBE relaxation of a bulk metal in the DFT code (1 atoms): 8 s on 8 vCPUs (AMD EPYC).", "RPBE relaxation of a clean slab, 2 runs (80 atoms): 21 to 274 s each on 16 vCPUs (AMD EPYC).", "RPBE single point of a clean slab, with the search for lower states, in the DFT code (80 atoms): 300 s on 16 vCPUs (AMD EPYC).", "RPBE states of a free atom in the DFT code (1 atoms): 22 s on 8 vCPUs (AMD EPYC).", "RPBE points that settle a minimum, and its search for lower states, in the DFT code (81 atoms): 72 s on one H100.", "RPBE points that settle a saddle, and its search for lower states, in the DFT code (81 atoms): 41 s on one H100."]}